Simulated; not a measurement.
{"formula": "YHf2Zn6", "space_group": "P6/mmm", "property": "electric field gradients and quadrupole couplings", "method": {"name": "r²SCAN", "program": "dft", "known_error": "In our tests on 74 crystals, 83 quadrupole couplings of various elements lay typically 10% from the measured ones, and within 25% four times in five, though small ones can be far off."}, "notes": ["The gradients are for atoms at rest. Vzz is the tensor's principal value of largest size. A coupling is the size of eQVzz/h, for the isotope's tabulated quadrupole moment Q (Stone, IAEA, INDC(NDS)-0833, 2021).", "Spin–orbit coupling is left out, which can move the gradients at and beside Hf. In our tests it moved some heavy elements' by next to nothing, and Bi's in Bi₂Se₃ by over half."], "caution": "Some of these results are doubtful; see the notes after them.", "structure": {"cell": {"a": 7.491, "c": 3.229}, "sites": [["Y", "1a", 0, 0, 0], ["Hf", "2c", "1/3", "2/3", 0], ["Zn", "6k", 0.3388, 0, 0.5]], "relaxed_in": "r²SCAN", "starting_structure": "a calculated one from the Alexandria database"}, "values": {"sites": {"Y": {"Vzz_1e21_V_per_m2": -1.83, "asymmetry": 0.0}, "Hf": {"Vzz_1e21_V_per_m2": -27.4, "asymmetry": 0.0, "isotope": "177Hf", "quadrupole_coupling_size_MHz": 2236, "highest_NQR_line_MHz": 479}, "Zn": {"Vzz_1e21_V_per_m2": 5.93, "asymmetry": 0.07, "Vzz_axis": "along c", "isotope": "67Zn", "quadrupole_coupling_size_MHz": 17.5, "highest_NQR_line_MHz": 5.24}}}, "ground_state": {"method": "r²SCAN", "program": "dft", "energy_above_hull_meV_per_atom": 40, "magnetic_order": "none"}, "notes_on_the_results": {"notes": ["At Y and Hf, a coarser mesh of k-points may change the gradient by up to a quarter, or by 0.04 × 10²¹ V/m² where it is small."]}, "run_times": {"this_property": ["r²SCAN single point with electric field gradients (9 atoms, 3,025 k-points): 12 s on 16 vCPUs (AMD EPYC).", "r²SCAN single point with electric field gradients (9 atoms, 1,620 k-points): 33 s on 4 vCPUs (AMD EPYC).", "Together these used 5.4 vCPU-minutes."]}}